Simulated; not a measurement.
{"formula": "Sc4C2As", "space_group": "Cmcm", "property": "surface energy and work function", "of": {"face": "(1 3 0)", "termination": "As, with Sc at 0.11 Å beneath it as cut"}, "method": {"name": "r²SCAN on a slab", "program": "dft", "known_error": "In our r²SCAN tests on four faces of Fe and Ni, work functions were 0.25 to 1.0 eV too low, and Fe's mean surface energy matched measurement; other magnets' are untested."}, "notes": ["The slab was started in the crystal's magnetic order, and no other was tried at the face.", "The surface stress is rough: in our test on one face of a metal, it went from 0.8 to 1.9 N/m with the mesh and the thickness.", "The slab is bare and stoichiometric. A learned potential (PET-OMat) chose its cut and starting positions, from which r²SCAN relaxed it. A reconstruction may have been missed, and no other thickness was tried.", "The remaining notes are on the crystal's structure and ground state.", "r²SCAN can give a metal moments that are too large, or that the real one lacks, and can choose the wrong order."], "caution": "The crystal's structure or ground state is in some doubt; see the notes after the results.", "values": {"surface_energy_J_per_m2": 1.13, "work_function_eV": 3.48, "tensile_surface_stress_averaged_over_directions_N_per_m": 1.8, "outer_atoms_move_out_from_slab_middle_A": {"As": 0.13}}, "structure": {"cell": {"a": 3.494, "b": 11.178, "c": 11.552}, "sites": [["Sc", "4a", 0, 0, 0], ["Sc", "4c", 0, 0.4307, 0.25], ["Sc", "8f", 0, 0.2626, 0.606], ["C", "8f", 0, 0.3656, 0.0599], ["As", "4c", 0, 0.1117, 0.25]], "relaxed_in": "r²SCAN", "starting_structure": "a calculated one from the Open Quantum Materials Database", "slab": {"atoms": 56, "thickness_A": 10.2, "surface_cell": {"a": 7.66, "b": 11.55, "gamma": 90.0}}}, "ground_state": {"method": "r²SCAN", "program": "dft", "energy_above_hull_meV_per_atom": 0, "magnetic_order": "antiferromagnetic", "kind_of_order_is_decided_in_this_method": false}, "notes_on_the_results": {"notes": ["The cut breaks 29.4 Sc–Sc (3.02 to 3.49 Å), 9.0 Sc–C (2.32 to 2.41 Å) and 6.8 Sc–As (2.67 to 2.79 Å) bonds per nm², for the two new faces together.", "The remaining notes are on the crystal's structure and ground state.", "The magnetic order is undecided, since the lowest states are too close to rank with confidence."]}, "run_times": {"this_property": ["The learned potential PET-OMat, first guess at the structure, which DFT may not use (14 atoms): 11 s on 4 vCPUs (AMD EPYC).", "The learned potential PET-OMat, screening and relaxations of candidate slabs, 3 runs (at most 96 atoms): from 36 s (1 face) to 3.8 min (13 faces) on 16 vCPUs, summing to 5.1 min.", "r²SCAN relaxation in a fixed cell (56 atoms, 20 k-points, spin-polarised, cell with vacuum, 5 steps): 10 s on one H100 GPU.", "r²SCAN relaxation in a fixed cell, 3 runs (spin-polarised, cell with vacuum): from 2.4 min (28 atoms, 44 k-points, 6 steps) to 16 min (84 atoms, 16 k-points, 7 steps) on 16 vCPUs, summing to 21 min.", "r²SCAN single point, 2 runs (spin-polarised): 6 s (14 atoms, 1,536 k-points) and 9 s (56 atoms, 40 k-points, cell with vacuum) on one H100 GPU.", "r²SCAN single point, 6 runs (spin-polarised): from 61 s (14 atoms, 1,040 k-points) to 4.4 min (84 atoms, 25 k-points, cell with vacuum) on 16 vCPUs, summing to 14 min.", "Together these used 11 vCPU-hours and 25 s of an H100.", "These runs were for 4 cuts of its faces together."]}}